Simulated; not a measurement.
{"formula": "Y6ScMg5", "space_group": "Immm", "property": "magnetic moments under pressure", "method": {"name": "r²SCAN, from cells of slightly less and more volume with the shape and atoms relaxed, at 0 K", "program": "dft", "known_error": "In our tests of r²SCAN on three strongly magnetic metals, the net moment's fall with pressure was within 12% of the measured one in two of them, but three times too small in YFe₂, and in 29 crystals whose d ln m/d ln V was 1 or more, another meta-GGA found no magnetic order in half, and typically differed by a factor of two in the rest."}, "caution": "The crystal's structure or ground state is in some doubt; see the notes after the results.", "structure": {"cell": {"a": 5.395, "b": 7.67, "c": 16.261}, "sites": [["Y", "4g", 0, 0.2523, 0], ["Y", "8l", 0, 0.2494, 0.3325], ["Sc", "2b", 0, 0.5, 0.5], ["Mg", "2c", 0.5, 0.5, 0], ["Mg", "4i", 0, 0, 0.1622], ["Mg", "4j", 0.5, 0, 0.3336]], "relaxed_in": "r²SCAN", "starting_structure": "a calculated one from the Alexandria database"}, "values": {"log_moment_slope_with_log_volume": 2.01, "hydrostatic_bulk_modulus_GPa": 43.4}, "ground_state": {"method": "r²SCAN", "program": "dft", "energy_above_hull_meV_per_atom": 32, "magnetic_order": "ferromagnetic"}, "notes_on_the_results": {"notes": ["With 2% less and more volume (steps of 0.02 in ln V), and the shape and atoms relaxed, in the same magnetic order, the pressure changes by +0.89 and −0.84 GPa, which is a bulk modulus of 43.4 GPa. Each 1% of volume changes a by 0.34%, b by 0.32% and c by 0.34%.", "The integral of the spin density's size, which is 0.17 μB per atom, changes by −4.14% when squeezed and by +3.91% when stretched, so d ln m/d ln V is 2.01. The net moment changes by −0.011 and +0.008 μB per formula unit.", "The remaining notes are on the crystal's structure and ground state.", "DFT often gives a metal weak moments that the real one lacks, so this one's may not be real."]}, "run_times": {"this_property": ["r²SCAN relaxation in a fixed cell, 8 runs (12 atoms, 243 k-points, spin-polarised): from 20 s (1 step) to 82 s (3 steps) on 16 vCPUs, summing to 6.4 min."]}}